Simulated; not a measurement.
{"formula": "Hf9V4S", "space_group": "P6_3/mmc", "property": "orbital make-up of the electronic states", "method": {"name": "r²SCAN, with Löwdin's projections of the states", "program": "our DFT code", "known_error": "In our tests on 61 crystals, our DFT code and VASP agreed within 0.05 eV on a centre and 1 point on a share nine times in ten, but another choice of orbitals often changes a share by 10 to 60% of itself, and typically moves a centre by 0.1 eV, or by 0.3 for an early metal's d and 0.7 for a metal's p."}, "notes": ["Our DFT code projects the states on free atoms' orbitals, made orthogonal by Löwdin's method, and our own script averages over energy, so counts and shares are approximate.", "A shell's centre is the mean energy of the middle 80% of its filled states, over all its element's atoms, and its marks are the means around their 10% and 90% points. Its count includes its share of the bonds, so a formally empty shell has one too.", "Energies are from the Fermi level, and states are counted down to −17 eV. A shell may have gaps between its marks, so its centre is a mean and needn't be a level. Weight in a distant band can pull a mark far out, and the centre too.", "Densities of states are of both spins, and are converged to about 5%, except beside narrow peaks and in dips. Those at the Fermi level are averaged over about 0.1 eV, so beside a steep edge they take in its tail.", "The rest of the states lies in shells that aren't named, such as most elements' outer s, or in no orbital, as between the atoms. Most metals' empty p shells aren't projected on, so their neighbours' counts and shares take in part of that weight.", "These states are calculated without spin–orbit coupling, which would split Hf 5d."], "caution": "The crystal's structure or ground state is in some doubt; see the notes after the results.", "structure": {"cell": {"a": 8.543, "c": 8.408}, "sites": [["Hf", "6h", 0.5431, 0.0862, 0.25], ["Hf", "12k", 0.1958, 0.3916, 0.0498], ["V", "2a", 0, 0, 0], ["V", "6h", 0.8929, 0.7858, 0.25], ["S", "2c", "1/3", "2/3", 0.25]], "relaxed_in": "r²SCAN", "starting_structure": "a calculated one from the Materials Project"}, "values": {"filled_shells": {"Hf 5d": {"electrons_per_atom": 3.1, "centre_eV": -1.54, "lower_mark_eV": -4.0, "upper_mark_eV": -0.3}, "V 3d": {"electrons_per_atom": 3.9, "centre_eV": -1.03, "lower_mark_eV": -2.5, "upper_mark_eV": -0.2}, "S 3p": {"electrons_per_atom": 4.5, "centre_eV": -6.15, "lower_mark_eV": -6.9, "upper_mark_eV": -2.9}}, "states_at_the_fermi_level_per_eV_per_atom": 0.99, "mean_states_per_eV_per_atom_in_ranges_from_the_fermi_level": {"−1.5 to 0 eV": 1.4, "−0.3 to 0 eV": 1.27, "0 to 0.3 eV": 0.73, "0 to 1.5 eV": 0.89}, "shares_at_the_fermi_level_percent": {"Hf 5d": 53, "V 3d": 33, "S 3p": 1, "the rest": 13}, "states_at_the_fermi_level_per_eV_per_atom_of_its_element": {"Hf 5d": 0.82, "V 3d": 1.16, "S 3p": 0.11}}, "ground_state": {"method": "r²SCAN", "program": "our DFT code", "energy_above_hull_meV_per_atom": 24, "magnetic_order": "ferrimagnetic", "kind_of_order_is_decided_in_this_method": false}, "notes_on_the_results": {"notes": ["Within 1.5 eV of the Fermi level the density of states, per eV and atom and averaged over about 0.1 eV, is highest (1.93) at −0.45 eV. It stays above half of that from −1.38 to +0.03 eV. Within 1.5 eV of the Fermi level it is lowest (0.57) at the lower end of that range.", "The remaining notes are on the crystal's structure and ground state.", "The magnetic order is undecided, since the lowest states are too close to rank with confidence. DFT often gives a metal weak moments that the real one lacks, so this one's may not be real."]}, "run_times": {"this_property": ["Our DFT code, r²SCAN single point with density of states, 2 runs (28 atoms, 648-point k-mesh for the density of states, spin-polarised): 11 min (5×5×5 k-mesh) and 30 min (448 k-points) on 16 vCPUs (AMD EPYC)."]}}